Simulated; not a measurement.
{"series": "Permittivity and gap: Ruddlesden–Popper Ca₂TiO₄, as a (001) film under biaxial strain", "what_changes": "the strain", "about": "These values are gathered from the members' own records, and the series may have further members that aren't given here. A pair of members is compared in the methods that have both. The methods disagree on it if two put it in opposite orders, each by more than any stated margin, and it's otherwise too close to tell if one is within that margin. Signs are counted likewise. A percentage is null where the mean size is within the margin. Agreement between methods doesn't show that they're right.", "quantities": [{"quantity": "1000 over the static permittivity normal to the film", "methods_and_checks": ["DFT in VASP at 0 K, in small ordered cells, from structures that the learned potential PET-MAD proposed. Each functional has its own relaxations. A ferroelectric cell's permittivity is that of one frozen domain. So a dopant or strain that makes it more polar can lower it here, and yet raise it at room temperature, by bringing the Curie point nearer. No such permittivity has a check against measurements. Of the checks against measurements that bear on such cells, r²SCAN+rVV10 passed 2 and missed 3, as the members' records say."], "members": [{"member": "−2%", "r²SCAN+rVV10": 52.0, "PBEsol": 50.1, "LDA": 53.7}, {"member": "0%", "r²SCAN+rVV10": 55.4, "PBEsol": 53.7, "LDA": 57.1}, {"member": "+2%", "r²SCAN+rVV10": 56.3, "PBEsol": 54.4, "LDA": 57.6}], "agreement": {"margin": 0.6, "all methods": {"on_each_member's_sign": {"agree": 3, "disagree": 0}, "on_each_pair's_order": {"agree": 2, "disagree": 0, "too_close_to_tell": 1}}, "PBEsol against r²SCAN+rVV10": {"on_each_member's_sign": {"agree": 3, "disagree": 0}, "on_each_pair's_order": {"agree": 3, "disagree": 0}, "mean_difference": -1.83, "mean_absolute_difference_as_percent_of_the_mean_size": 3.4, "mean_absolute_difference_in_changes_between_members_as_percent_of_their_mean_size": 4.7}, "LDA against r²SCAN+rVV10": {"on_each_member's_sign": {"agree": 3, "disagree": 0}, "on_each_pair's_order": {"agree": 2, "disagree": 0, "too_close_to_tell": 1}, "mean_difference": 1.57, "mean_absolute_difference_as_percent_of_the_mean_size": 2.9, "mean_absolute_difference_in_changes_between_members_as_percent_of_their_mean_size": 9.3}}}, {"quantity": "1000 over the mean static permittivity", "methods_and_checks": ["DFT in VASP at 0 K, in small ordered cells, from structures that the learned potential PET-MAD proposed. Each functional has its own relaxations. A ferroelectric cell's permittivity is that of one frozen domain. So a dopant or strain that makes it more polar can lower it here, and yet raise it at room temperature, by bringing the Curie point nearer. No such permittivity has a check against measurements. Of the checks against measurements that bear on such cells, r²SCAN+rVV10 passed 2 and missed 3, as the members' records say."], "members": [{"member": "−2%", "r²SCAN+rVV10": 19.3, "PBEsol": 19.2, "LDA": 22.3}, {"member": "0%", "r²SCAN+rVV10": 18.5, "PBEsol": 15.8, "LDA": 20.8}, {"member": "+2%", "r²SCAN+rVV10": 14.5, "PBEsol": 4.5, "LDA": 14.9}], "agreement": {"margin": 0.4, "all methods": {"on_each_member's_sign": {"agree": 3, "disagree": 0}, "on_each_pair's_order": {"agree": 3, "disagree": 0}}, "PBEsol against r²SCAN+rVV10": {"on_each_member's_sign": {"agree": 3, "disagree": 0}, "on_each_pair's_order": {"agree": 3, "disagree": 0}, "mean_difference": -4.27, "mean_absolute_difference_as_percent_of_the_mean_size": 24.5, "mean_absolute_difference_in_changes_between_members_as_percent_of_their_mean_size": 206.2}, "LDA against r²SCAN+rVV10": {"on_each_member's_sign": {"agree": 3, "disagree": 0}, "on_each_pair's_order": {"agree": 3, "disagree": 0}, "mean_difference": 1.9, "mean_absolute_difference_as_percent_of_the_mean_size": 10.9, "mean_absolute_difference_in_changes_between_members_as_percent_of_their_mean_size": 54.2}}}, {"quantity": "the permittivity between fields of ±1 MV/cm normal to the film", "methods_and_checks": ["DFT in VASP at 0 K, in small ordered cells, from structures that the learned potential PET-MAD proposed. Each functional has its own relaxations. Of the checks against measurements that bear on such cells, r²SCAN+rVV10 passed none and missed 1, as the members' records say."], "members": [{"member": "−2%", "r²SCAN+rVV10": 19.3, "PBEsol": 19.9, "LDA": 18.6}, {"member": "0%", "r²SCAN+rVV10": 18.1, "PBEsol": 18.6, "LDA": 17.5}, {"member": "+2%", "r²SCAN+rVV10": 17.8, "PBEsol": 18.4, "LDA": 17.3}], "agreement": {"margin": 0.6, "all methods": {"on_each_member's_sign": {"agree": 3, "disagree": 0}, "on_each_pair's_order": {"agree": 2, "disagree": 0, "too_close_to_tell": 1}}, "PBEsol against r²SCAN+rVV10": {"on_each_member's_sign": {"agree": 3, "disagree": 0}, "on_each_pair's_order": {"agree": 2, "disagree": 0, "too_close_to_tell": 1}, "mean_difference": 0.567, "mean_absolute_difference_as_percent_of_the_mean_size": 3.1, "mean_absolute_difference_in_changes_between_members_as_percent_of_their_mean_size": 6.7}, "LDA against r²SCAN+rVV10": {"on_each_member's_sign": {"agree": 3, "disagree": 0}, "on_each_pair's_order": {"agree": 2, "disagree": 0, "too_close_to_tell": 1}, "mean_difference": -0.6, "mean_absolute_difference_as_percent_of_the_mean_size": 3.3, "mean_absolute_difference_in_changes_between_members_as_percent_of_their_mean_size": 13.3}}}, {"quantity": "the gap, in eV", "methods_and_checks": ["DFT in VASP at 0 K, in small ordered cells, from structures that the learned potential PET-MAD proposed. Each functional has its own relaxations, but for the hybrids and any G₀W₀, which are on the r²SCAN+rVV10 structures. Of the checks against measurements that bear on such cells, HSE06 passed 1 and missed none, as the members' records say."], "members": [{"member": "−2%", "r²SCAN+rVV10": 3.0, "PBEsol": 2.59, "LDA": 2.63, "HSE06": 4.16, "dielectric-dependent hybrid": 4.39}, {"member": "0%", "r²SCAN+rVV10": 2.85, "PBEsol": 2.4, "LDA": 2.4, "HSE06": 4.02, "dielectric-dependent hybrid": 4.27}, {"member": "+2%", "r²SCAN+rVV10": 2.57, "PBEsol": 2.12, "LDA": 2.09, "HSE06": 3.73, "dielectric-dependent hybrid": 4.0}], "agreement": {"margin": 0.02, "all methods": {"on_each_member's_sign": {"agree": 3, "disagree": 0}, "on_each_pair's_order": {"agree": 3, "disagree": 0}}, "PBEsol against r²SCAN+rVV10": {"on_each_member's_sign": {"agree": 3, "disagree": 0}, "on_each_pair's_order": {"agree": 3, "disagree": 0}, "mean_difference": -0.437, "mean_absolute_difference_as_percent_of_the_mean_size": 15.6, "mean_absolute_difference_in_changes_between_members_as_percent_of_their_mean_size": 9.3}, "LDA against r²SCAN+rVV10": {"on_each_member's_sign": {"agree": 3, "disagree": 0}, "on_each_pair's_order": {"agree": 3, "disagree": 0}, "mean_difference": -0.433, "mean_absolute_difference_as_percent_of_the_mean_size": 15.4, "mean_absolute_difference_in_changes_between_members_as_percent_of_their_mean_size": 25.6}, "HSE06 against r²SCAN+rVV10": {"on_each_member's_sign": {"agree": 3, "disagree": 0}, "on_each_pair's_order": {"agree": 3, "disagree": 0}, "mean_difference": 1.16, "mean_absolute_difference_as_percent_of_the_mean_size": 41.4, "mean_absolute_difference_in_changes_between_members_as_percent_of_their_mean_size": 2.3}, "dielectric-dependent hybrid against r²SCAN+rVV10": {"on_each_member's_sign": {"agree": 3, "disagree": 0}, "on_each_pair's_order": {"agree": 3, "disagree": 0}, "mean_difference": 1.41, "mean_absolute_difference_as_percent_of_the_mean_size": 50.4, "mean_absolute_difference_in_changes_between_members_as_percent_of_their_mean_size": 9.3}}}]}